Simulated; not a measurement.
{"formula": "In3AlSb4", "space_group": "I-42m", "property": "point defect", "of": {"defect": "interstitial In"}, "method": {"name": "HSE06 supercell at one k-point, with the atoms held where r²SCAN+rVV10 left them after a search in PBEsol, and corrected for its size", "program": "VASP 6.6.1, with our DFT code for the band gap and the permittivities, and pydefect 0.10.1 for the correction", "known_error": "This sort of defect wasn't checked systematically, but donors' levels deeper than 0.1 eV were 0.3 eV from measured ones on average, and anion vacancies' 0.5 eV."}, "notes": ["Charges from +3 to +1 were calculated, in a supercell of 48 atoms whose images lie 12.0 Å apart. There, at one mean-value k-point, away from Γ, VASP relaxed eight defect structures with PBEsol, and then, with r²SCAN+rVV10, the best at each charge that the defect held. A relaxation stops, often at its first step in the second functional, once it is predicted to gain under 4 meV more in the first or 8 meV in the second, and that gain is counted. One that runs out of steps may have up to 50 meV left. The size correction (after Kumagai and Oba) uses a static permittivity of 15.1 to 15.2 by axis.", "Each charge's spin was chosen at a k-point that splits degenerate levels, and in PBEsol unless another came close there, so a higher one may be the true one. Only its likeliest places were calculated, so a lower one may have been missed. Only the nearest neighbours are listed, so longer bonds may be left out.", "A shallow level's depth isn't the hybrid's own, since the model takes its mass and permittivity from the study in r²SCAN.", "The remaining notes are on the crystal's structure and ground state.", "Without spin–orbit coupling, a narrow gap in r²SCAN+rVV10 of a compound of Sb, Te, Hg or Tl can be too wide as well as too narrow.", "With spin–orbit coupling a gap in r²SCAN+rVV10 is usually too narrow, so it needn't be nearer the real one than the gap without."], "caution": "Some of these results are doubtful; see the notes after them.", "values": {"host_band_gap_eV": 0.83, "stable_charges": [1, 0], "further_charges_may_be_stable": true, "transition_levels": [{"charges": "+1/0", "above_valence_band_eV": 0.83, "below_conduction_band_eV": 0.0, "kind": "shallow donor"}]}, "structure": {"cell": {"a": 6.425, "c": 12.845}, "sites": [["In", "2a", 0, 0, 0], ["In", "4d", 0, 0.5, 0.25], ["Al", "2b", 0, 0, 0.5], ["Sb", "8i", 0.2395, 0.2395, 0.3792]], "relaxed_in": "r²SCAN+rVV10", "starting_structure": "a guess, made by putting other elements into another crystal's structure, and relaxing or resizing it with learned potentials"}, "ground_state": {"method": "r²SCAN+rVV10", "program": "our DFT code", "energy_above_hull_meV_per_atom": 1, "magnetic_order": "none"}, "notes_on_the_results": {"notes": ["VASP then ran HSE06 on two of the defect's structures and on the perfect cell, with the atoms held. Those are the states that were stable in r²SCAN or might become so, and the hybrid hasn't tested any other charge. The valence-band top is the perfect cell's highest level, moved by r²SCAN's step from its k-point to the true top, and the gap of 0.8 eV is HSE06's by our DFT code. These values leave out spin–orbit coupling, which narrows the ground state's gap by 0.22 eV.", "A carrier is widely spread in the hybrid. In so small a cell its exchange with itself and the size correction then make its level too deep, so that isn't settled.", "A charge of +2 isn't counted, since its last carriers are probably the band's own, which only so small a cell holds near the defect.", "As the Fermi level rises through the gap, the defect's charge seems to go from +2 to +1, then 0. (+2/+1) isn't settled, and came out 0.02 eV above the valence-band top and 0.81 eV below the conduction-band bottom. (+1/0) is shallow: no supercell had that charge, and a hydrogen-like model with a calculated band mass of 0.065 free-electron masses binds it by under 0.01 eV. No negative state was found to be stable in the gap.", "Counting from the valence-band top, the study from r²SCAN+rVV10's energies, in the same gap, has (+1/0) shallow, under 0.01 eV from the conduction-band bottom by a hydrogen-like model.", "At a charge of +2, with one unpaired electron and 34% of the atoms' spin on one In, it has 4 Sb at 2.95 Å, 5 In at 3.26 to 3.34 Å and 1 Al at 3.34 Å. At a charge of +1, it has 4 Sb at 2.99 Å, 5 In at 3.23 to 3.28 Å and 1 Al at 3.31 Å.", "At a charge of +2 a carrier has a wide orbital, which in so small a cell gains up to 0.08 eV too much by exchange with itself, so it may be bound that much less.", "No run was made at a charge of 0, so a deeper state there isn't ruled out. No run was made at a negative charge, since the search stops where PBEsol shows no level of the defect's own for more electrons, so such a state isn't ruled out. That near the valence-band top, and at so high a charge, (+2/+1) may not lie in the gap at all, given the error of the correction for the cell's size."]}, "run_times": {"this_property": ["Our DFT code, r²SCAN single point, 2 runs (8 atoms): 7 s (32 k-points) and 11 s (147 k-points) on 4 vCPUs (AMD EPYC).", "Our DFT code, r²SCAN single point with band energies, 3 runs (8 atoms): from 11 s (5×5×5 k-mesh, bands at 3 k-points) to 20 s (5×5×5 k-mesh, bands at 61 k-points) on 4 vCPUs, summing to 48 s.", "Our DFT code, HSE06 single point with band energies (8 atoms, 75 k-points, bands at 1 k-point): 52 s on 16 vCPUs (AMD EPYC).", "Our DFT code, r²SCAN DFPT Γ-point phonons, permittivity and Born charges with their ground state (8 atoms, 147 k-points, further k-points of its own for the field's response): 71 s on 16 vCPUs (AMD EPYC).", "pydefect, finite-size charge corrections, 13 runs: 2 to 3 s each on 4 vCPUs (AMD EPYC), summing to 33 s.", "Its runs, timed or not, include those on the perfect crystal, and the semilocal search for the defect's structures."]}}